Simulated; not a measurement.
{"formula": "K2CaHgCl6", "space_group": "R3", "property": "orbital make-up of the electronic states", "method": {"name": "r²SCAN+rVV10, with Löwdin's projections of the states", "program": "our DFT code", "known_error": "In our tests on 61 crystals, our DFT code and VASP agreed within 0.05 eV on a centre and 1 point on a share nine times in ten, but another choice of orbitals often changes a share by 10 to 60% of itself, and typically moves a centre by 0.1 eV, or by 0.3 for an early metal's d and 0.7 for a metal's p."}, "notes": ["Our DFT code projects the states on free atoms' orbitals, made orthogonal by Löwdin's method, and our own script averages over energy, so counts and shares are approximate.", "A shell's centre is the mean energy of the middle 80% of its filled states, over all its element's atoms, and its marks are the means around their 10% and 90% points. Its count includes its share of the bonds, so a formally empty shell has one too.", "Energies are from the valence-band top, and states are counted down to −17 eV. A shell may have gaps between its marks, so its centre is a mean and needn't be a level. Weight in a distant band can pull a mark far out, and the centre too.", "The shares of the highest filled and the lowest empty state are means over any states that are degenerate with them. Those within 0.3 eV can differ, since a flatter band nearby can outweigh that state.", "The empty d shell of Ca is projected on for the shares, and not for the counts.", "The d shell of Ca is wide enough to take in part of the neighbours' states, so its weight in the filled states can be too high.", "These states are calculated without spin–orbit coupling, which would split Hg 5d.", "The remaining notes are on the crystal's structure and ground state.", "The gap of a halide in r²SCAN+rVV10 is typically 25 to 35% too narrow, by our tests."], "caution": "Some of these results are doubtful; see the notes after them.", "values": {"filled_shells": {"K 3p": {"electrons_per_atom": 6.0, "centre_eV": -11.37, "lower_mark_eV": -11.4, "upper_mark_eV": -11.3}, "Hg 5d": {"electrons_per_atom": 10.0, "centre_eV": -4.92, "lower_mark_eV": -5.2, "upper_mark_eV": -3.0}, "Cl 3p": {"electrons_per_atom": 5.7, "centre_eV": -1.2, "lower_mark_eV": -2.8, "upper_mark_eV": -0.4}}, "shares_within_0.3_eV_of_the_valence_band_top_percent": {"Cl 3p": 85, "Hg 5d": 11, "Ca 3d": 2, "the rest": 2}, "shares_within_0.3_eV_of_the_conduction_band_bottom_percent": {"Cl 3p": 26, "Ca 3d": 6, "the rest": 68}, "shares_of_the_highest_filled_state_percent": {"Cl 3p": 87, "Hg 5d": 11, "the rest": 1}, "shares_of_the_lowest_empty_state_percent": {"Cl 3p": 22, "the rest": 78}}, "structure": {"cell": {"a": 7.408, "c": 17.776}, "sites": [["K", "3a", 0, 0, 0], ["K", "3a", 0, 0, 0.4955], ["Ca", "3a", 0, 0, 0.7291], ["Hg", "3a", 0, 0, 0.2299], ["Cl", "9b", 0.0817, 0.3391, 0.3056], ["Cl", "9b", 0.0847, 0.7398, 0.8066]], "relaxed_in": "r²SCAN+rVV10", "starting_structure": "a calculated one from the Alexandria database"}, "ground_state": {"method": "r²SCAN+rVV10", "program": "our DFT code", "energy_above_hull_meV_per_atom": 44, "magnetic_order": "none"}, "notes_on_the_results": {"notes": ["The highest energy at which K 3p holds most of the states is −11.29 eV, and the next band begins 6.00 eV above that.", "The rest of the states lies in shells that aren't named, such as most elements' outer s, or in no orbital, as between the atoms. At the conduction-band bottom it is so large that the named shells are a poor description. Most metals' empty p shells aren't projected on, so their neighbours' counts and shares take in part of that weight."]}, "run_times": {"this_property": ["Our DFT code, r²SCAN+rVV10 single point with density of states, 2 runs (10 atoms, 4×4×4 k-mesh, 9×9×9 k-mesh for the density of states): 37 to 50 s each on 16 vCPUs (Intel Xeon).", "Of these, the runs added for the analysis of the shells (methods run: r²SCAN+rVV10) used 9.9 vCPU-minutes.", "Of these, the runs added for the analysis of the band edges (methods run: r²SCAN+rVV10) used 13 vCPU-minutes.", "A calculation may also rest on runs that weren't added for it."]}}